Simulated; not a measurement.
{"reaction": "GeI → Ge + I", "what": "Loss of I from germanium monoiodide as a radical, in the gas", "about": "Each species is calculated as one uncharged molecule in vacuum, in its lowest form found, whatever its form in a real solid, liquid or vapour. Molecules are chosen to fill series, and some have never been made.", "series": ["Loss of I from MI as a radical, in the gas", "Loss of X from GeX as a radical, in the gas", "Loss of I from GeIₙ as a radical, in the gas"], "method": {"program": "The DFT code, in Gaussian basis sets, with all electrons and scalar relativity (X2C).", "structures": "Shapes, conformers and spins were searched with the learned potential OrbMol-v2. The lowest few of each spin were then relaxed in PBE0-D3(BJ), which also gave the harmonic vibrations. That used x2c-TZVPPall on C and H, and the energies' basis on other atoms.", "energies": "Single points on those structures, each with a search for lower electronic states, in x2c-TZVPPall (quadruple zeta from K on) with added diffuse functions, and with no counterpoise correction. Open shells are unrestricted, and so is a singlet where that lowers it. Each species has the spin that is lowest in ωB97M-V, which is the main method. ωB97M(2) is a double hybrid.", "CCSD(T)": "On restricted Hartree–Fock orbitals, in x2c-TZVPPall, plus MP2's change on going to x2c-QZVPPall with added diffuse functions. Hf to Hg instead have cc-pwCVTZ-PP and cc-pwCVQZ-PP, with core potentials. The valence is correlated, with any shells just under it, and the rest is frozen. It isn't extrapolated to a complete basis.", "thermal_terms": "An ideal gas at 1 bar, of rigid rotors with PBE0-D3(BJ)'s unscaled harmonic vibrations. The entropy of modes under about 100 cm⁻¹ is damped by Grimme's formula. Only one conformer counts, so entropies and free energies of floppy molecules are rough. All the methods share these terms, and the spin–orbit shift.", "charges_and_bond_orders": "Intrinsic charges and spin populations come from the DFT code's own form of intrinsic atomic orbitals, and bond orders are Wiberg–Mayer indices in similar orbitals.", "spin_orbit_coupling": "Only degenerate radicals' first-order lowering is counted, from their PBE0 orbitals, or for a free atom from the DFT code's built-in PBE atom."}, "check_against_measurements": "On 36 measured main-group bond enthalpies (nearly all to H, halogens or alkyls, and none of them to Ga or In), ωB97M-V is off by a mean of 10 kJ/mol (3.1%), and passes the marks that were set beforehand. Its changes between like molecules are 18% off, and 40 of the 40 clear ones have the right sign. The other methods' mean errors are PBE0-D3(BJ) 4.7% on 39, r²SCAN-D4 5.4% on 39, ωB97M(2) 3.3%, CCSD(T) 3.3% on 38. Cases that the two ωB97M functionals were probably fitted to don't count for those.", "check_of_the_search": "Of 139 random reactions that were searched again, with 2.5 times the effort and other random starts, 0 of 263 species and 2 of 32 saddles came out over 4 kJ/mol lower. The largest fall in a barrier was 41 kJ/mol (13%). The reaction enthalpies moved by a mean of 0.1 kJ/mol (0.04%). That leaves out 1 whose repeat hadn't ended.", "doubts": ["GeI has a degenerate ground state, whose spin–orbit lowering (about 9 kJ/mol to first order) is treated only roughly, and may be missed in part or wholly. Every method shares that error.", "Ge has a degenerate ground state, whose spin–orbit lowering (about 12 kJ/mol to first order) is treated only roughly, and may be missed in part or wholly. Every method shares that error."], "products_less_reactants": {"enthalpy_at_298_K_kJ_per_mol": {"ωB97M-V": 257.8, "PBE0-D3(BJ)": 278.4, "r²SCAN-D4": 281.9, "ωB97M(2)": 269.1, "CCSD(T)": 265.2}, "agreement": "The 5 values agree on its sign. They span 24 kJ/mol, or 9% of ωB97M-V's.", "its_parts_kJ_per_mol": {"ωB97M-V electronic energy": 290.7, "spin–orbit shift": -35.1, "PBE0-D3(BJ) zero-point energy": -1.5, "heating to 298 K": 3.6}, "PBE0-D3(BJ)_entropy_at_298_K_J_per_mol_K": 84, "ωB97M-V_Gibbs_energy_at_1_bar_kJ_per_mol": {"298 K": 233, "500 K": 215, "700 K": 196}, "D3(BJ)_dispersion's_part_of_PBE0's_value_kJ_per_mol": 4.4}, "the_broken_bond_in_PBE0-D3(BJ)": {"ligand": "I", "distances_Å": {"Ge–I": 2.525}, "bond_order": 1.34, "relaxed_force_constant_N_per_m": 161, "ligand's_intrinsic_charge_e": -0.11, "ligand's_Bader_charge_e": -0.4, "electronic_energy_to_part_the_unrelaxed_fragments_kJ_per_mol": 311, "their_relaxation_afterwards_kJ_per_mol": {"the rest": 0, "the ligand": 0}}, "ceilings_on_the_rate": {"method": "A rough ceiling, as no path was searched: the equilibrium constant, times the rate at which the two products would rejoin if every collision of hard spheres 5 Å across did so, and at most kT/h. A barrier to rejoining, a change of spin or the need to line up makes the real rate lower, perhaps by powers of ten. It's the forward rate alone, in the high-pressure limit, so a small molecule at a reactor's pressure can be far slower, and a surface far faster. The rates aren't checked against measurements, and an error of 10 kJ/mol changes one 8-fold at 300 °C. The methods share their entropies, whose error can be tenfold too, and isn't in the spread.", "200 °C": {"log10_of_the_rate_per_s": {"ωB97M-V": -14.3, "PBE0-D3(BJ)": -16.5, "r²SCAN-D4": -16.9, "ωB97M(2)": -15.5, "CCSD(T)": -15.1}, "spread_across_methods_in_powers_of_ten": 2.7, "in_ωB97M-V": {"set_by": "the products' parting", "ΔH_kJ_per_mol": 260, "log10_of_the_prefactor_of_exp(−ΔH/RT)_per_s": 14.5}}, "300 °C": {"log10_of_the_rate_per_s": {"ωB97M-V": -9.3, "PBE0-D3(BJ)": -11.2, "r²SCAN-D4": -11.5, "ωB97M(2)": -10.3, "CCSD(T)": -10.0}, "spread_across_methods_in_powers_of_ten": 2.2, "in_ωB97M-V": {"set_by": "the products' parting", "ΔH_kJ_per_mol": 261, "log10_of_the_prefactor_of_exp(−ΔH/RT)_per_s": 14.5}}, "400 °C": {"log10_of_the_rate_per_s": {"ωB97M-V": -5.8, "PBE0-D3(BJ)": -7.4, "r²SCAN-D4": -7.6, "ωB97M(2)": -6.6, "CCSD(T)": -6.4}, "spread_across_methods_in_powers_of_ten": 1.9, "in_ωB97M-V": {"set_by": "the products' parting", "ΔH_kJ_per_mol": 262, "log10_of_the_prefactor_of_exp(−ΔH/RT)_per_s": 14.6}}}, "species": [{"species": "GeI", "name": "germanium monoiodide", "formula": "GeI", "spin": "doublet", "⟨S²⟩_in_ωB97M-V": 0.753, "spins_tried": ["doublet", "quartet"], "starts_relaxed": {"by the learned potential": 18, "by DFT, until clearly higher": 2}, "in_PBE0-D3(BJ)": {"bonds_to_the_centre": [{"ligand": "I", "count": 1, "distances_Å": {"Ge–I": 2.525}, "bond_order": 1.34, "relaxed_force_constant_N_per_m": 161, "ligand's_intrinsic_charge_e": -0.11}], "centre's_charge_e": {"intrinsic": 0.11, "Bader": 0.4}, "centre's_intrinsic_spin_population": 0.96, "dipole_moment_D": 1.37, "highest_filled_level_eV": -5.2, "orbital_gap_eV": 1.95, "zero_point_energy_kJ_per_mol": 1.5, "entropy_at_298_K_J_per_mol_K": 265, "strongest_harmonic_infrared_bands_[cm⁻¹,km/mol]": [[243, 27]], "atoms_Å": "Ge 0.000 0.000 0.000; I 1.874 -0.425 -1.638"}}, {"species": "Ge", "name": "germanium atom", "formula": "Ge", "spin": "triplet", "⟨S²⟩_in_ωB97M-V": 2.003, "spins_tried": ["singlet", "triplet"], "electronic_energies_of_other_low_spins_over_this_one_kJ_per_mol": {"broken-symmetry singlet (a mixture of spins, with ⟨S²⟩ = 1.01 in ωB97M-V)": {"ωB97M-V": 26.8, "PBE0-D3(BJ)": 28.4, "r²SCAN-D4": 23.5, "ωB97M(2)": 31.8}}, "in_PBE0-D3(BJ)": {"centre's_intrinsic_spin_population": 2.0, "dipole_moment_D": 0.0, "highest_filled_level_eV": -5.38, "orbital_gap_eV": 2.08, "zero_point_energy_kJ_per_mol": 0.0, "entropy_at_298_K_J_per_mol_K": 168, "atoms_Å": "Ge 0.000 0.000 0.000"}}, {"species": "I", "name": "iodine atom", "formula": "I", "smiles": "[I]", "spin": "doublet", "⟨S²⟩_in_ωB97M-V": 0.753}], "run_times": ["search over shapes, conformers and spins, with the learned potential OrbMol-v2 (2 atoms): 19 s on 4 vCPUs (AMD EPYC).", "PBE0-D3(BJ) relaxations and vibrations, in the DFT code, 3 runs (1 to 2 atoms): 6 to 149 s each on 4 vCPUs (AMD EPYC).", "single points in four functionals, with PBE0's charges and bond orders, in the DFT code, 4 runs (1 to 2 atoms): 7 to 61 s each on 4 vCPUs (AMD EPYC).", "PBE0 single points without and with spin–orbit coupling, in the DFT code, 3 runs (1 to 2 atoms): 4 to 17 s each on 4 vCPUs (AMD EPYC).", "CCSD(T) in a triple-zeta basis, and MP2 in a quadruple-zeta one, in the DFT code, 3 runs (1 to 2 atoms): 5 to 29 s each on 4 vCPUs (AMD EPYC).", "PBE0-D3(BJ) single points of the two unrelaxed fragments, in the DFT code (1 atoms): 7 s on 4 vCPUs (AMD EPYC)."]}